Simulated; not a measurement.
{"formula": "Rb2Hf3OF12", "space_group": "R-3m", "property": "lattice thermal conductivity", "of": {"temperature_K": 300}, "method": {"name": "the phonons' Boltzmann equation with three-phonon, four-phonon and isotope scattering, and wave-like tunnelling between branches, on forces from r²SCAN", "program": "The DFT code, phono3py 4.13 and FourPhonon 1.3, with our own scripts for the force constants", "known_error": "In our test of r²SCAN near 300 K on 44 crystals that are bonded in three dimensions, it lay typically 13% above single crystals' measured values and 50% above polycrystals', and one in ten was off by a factor of 2."}, "notes": ["The conductivity is a mean over directions, for the perfect lattice as it is at 0 K, whether or not that survives to this temperature.", "The force constants were fitted to the forces in 40 randomly displaced supercells, with Born charges found by perturbation theory with r²SCAN.", "The strongest bonds set the cubic forces' share, which says little of a loosely held atom.", "The carriers' medians are weighted by the heat that each mode carries, and that of the free path needn't be the product of the other two. These medians follow whichever modes still carry the heat, so more scattering can raise them.", "The carriers' speed along a direction is only its part that way, and the figures that name no direction are of the mean.", "Branches are counted from the lowest at each wavevector.", "The phonons' mesh has 225 wavevectors, and a listed mode's share of the heat is that of all its equivalent wavevectors together. The modes nearest Γ also stand for the longer waves that the mesh misses, so their shares, and those of the lowest frequencies, depend on the mesh.", "Tunnelling between branches is in the conductivity, and is left out of the shares of the heat and of the medians.", "An element's sites are numbered in the order in which the structure lists them.", "Wavevectors q are in the reciprocal axes of the conventional cell.", "The values leave out spin–orbit coupling.", "The remaining notes are on the crystal's structure and ground state.", "The gap of a halide in r²SCAN is typically 25 to 35% too narrow, by our tests."], "values": {"conductivity_W_per_m_K": 1.2, "conductivity_by_axis_W_per_m_K": {"a": 1.5, "b": 1.5, "c": 0.65}, "isotopically_pure_conductivity_W_per_m_K": 1.2, "conductivity_in_100_nm_grains_W_per_m_K": 1.1, "conductivity_by_axis_within_one_100_nm_grain_W_per_m_K": {"a": 1.3, "b": 1.3, "c": 0.59}, "frequency_below_which_heat_is_carried_in_100_nm_grains_cm-1": {"50%": 51, "90%": 167}, "percent_of_heat_by_the_lowest_three_branches_in_100_nm_grains": 40, "lattice_thermal_diffusivity_mm2_per_s": 0.5, "isochoric_heat_capacity_MJ_per_m3_K": 2.46, "heat_carriers": {"median_free_path_nm": 12, "median_speed_km_per_s": 2.0, "median_lifetime_ps": 5.3, "percent_of_heat_capacity_that_carries_half_the_heat": 0.69}, "heat_carriers_along_the_best_direction": {"median_speed_km_per_s": 1.3, "median_lifetime_ps": 5.1, "percent_of_heat_capacity_that_carries_half_the_heat": 0.46}, "heat_carriers_along_the_worst_direction": {"median_speed_km_per_s": 1.0, "median_lifetime_ps": 10, "percent_of_heat_capacity_that_carries_half_the_heat": 0.26}, "frequency_below_which_heat_is_carried_cm-1": {"50%": 49, "90%": 142}, "percent_of_heat_by_frequency_cm-1": {"0 to 50": 55, "50 to 100": 30, "100 to 150": 6, "150 to 200": 3, "200 to 250": 1, "250 to 300": 1, "over 300": 4}, "percent_of_heat_by_branch": {"1": 16, "2": 26, "3": 4, "4": 11, "5": 4, "6": 3, "7 to 108": 36}, "modes_that_carry_the_most_heat": [{"branch": 2, "at": "q = (1/5, 0, 0)", "equivalent_wavevectors": 6, "frequency_cm-1": 28, "speed_km_per_s": 2.5, "lifetime_ps": 16, "percent_of_heat": 5.6}, {"branch": 2, "at": "q = (0, 1/5, 1/3)", "equivalent_wavevectors": 6, "frequency_cm-1": 29, "speed_km_per_s": 2.4, "lifetime_ps": 19, "percent_of_heat": 5.3}, {"branch": 4, "at": "q = (1/5, 0, 0)", "equivalent_wavevectors": 6, "frequency_cm-1": 48, "speed_km_per_s": 3.2, "lifetime_ps": 6.4, "percent_of_heat": 3.7}, {"branch": 2, "at": "q = (1/5, 0, 1/3)", "equivalent_wavevectors": 6, "frequency_cm-1": 29, "speed_km_per_s": 2.5, "lifetime_ps": 12, "percent_of_heat": 3.5}, {"branch": 1, "at": "q = (1/5, 0, 0)", "equivalent_wavevectors": 6, "frequency_cm-1": 20, "speed_km_per_s": 2.1, "lifetime_ps": 13, "percent_of_heat": 3.3}, {"branch": 4, "at": "q = (1/5, 0, 1/3)", "equivalent_wavevectors": 6, "frequency_cm-1": 49, "speed_km_per_s": 3.1, "lifetime_ps": 6.7, "percent_of_heat": 3.2}, {"branch": 2, "at": "q = (0, 1/5, 2/3)", "equivalent_wavevectors": 6, "frequency_cm-1": 31, "speed_km_per_s": 2.3, "lifetime_ps": 17, "percent_of_heat": 3.2}, {"branch": 1, "at": "q = (0, 1/5, 1/3)", "equivalent_wavevectors": 6, "frequency_cm-1": 22, "speed_km_per_s": 2.0, "lifetime_ps": 13, "percent_of_heat": 2.4}], "heat_capacity_weighted_anharmonic_linewidth_percent_of_frequency": 3.2, "cubic_forces_at_classical_thermal_displacements_percent_of_harmonic": 15, "four_phonon_percent_of_heat_carrying_phonons_scattering": 12, "tunnelling_percent_of_conductivity": 29}, "structure": {"cell": {"a": 7.692, "c": 29.828}, "sites": [["Rb", "3a", 0, 0, 0], ["Rb", "3b", 0, 0, 0.5], ["Rb", "6c", 0, 0, 0.1376], ["Hf", "18h", 0.151, 0.849, 0.2734], ["O", "6c", 0, 0, 0.2878], ["F", "18f", 0.3515, 0, 0], ["F", "18h", 0.1119, 0.8881, 0.5951], ["F", "18h", 0.1442, 0.8558, 0.2071], ["F", "18h", 0.1635, 0.8365, 0.9261]], "relaxed_in": "r²SCAN", "starting_structure": "a measured one from the Crystallography Open Database"}, "ground_state": {"method": "r²SCAN", "program": "dft", "energy_above_hull_meV_per_atom": 0, "magnetic_order": "none"}, "notes_on_the_results": {"notes": ["The conductivity would be 13% higher without four-phonon scattering, and unchanged in the relaxation-time approximation.", "Our own correction for the longest sound waves, which phono3py's mesh samples poorly, gives 11% of the conductivity.", "The grains' walls are taken to scatter every phonon. The conductivity in grains includes 0.36 W/(m K) of tunnelling, which was calculated again with the walls' scattering added to the modes' widths. The values by axis within one grain include tunnelling.", "Tunnelling isn't calculated again for the mean values without four-phonon scattering and with one isotope of each element, but is held at 0.36 W/(m K).", "By the fitted force constants, the lowest optical mode at Γ is 47 cm⁻¹, moving the atoms mostly along c, with 93% of its kinetic energy on Rb (91% on Rb1); and the lowest mode of the waves that double the cell, at q = (0, 0, 3/2), is 24 cm⁻¹, moving the atoms mostly perpendicular to c, with 65% of its kinetic energy on Hf and 27% on F. Under 40 cm⁻¹ the fit can be off by tens of cm⁻¹, and can hide a weak instability. A mode can be low because its atoms are heavy, so these shares needn't show which atom is held most loosely.", "A separate calculation of its harmonic spectrum, by frozen waves, found no imaginary mode at its own wavevectors."]}, "run_times": {"this_property": ["Drawing of randomly displaced supercells: 3 s on 4 vCPUs (AMD EPYC).", "r²SCAN single point, 44 runs: from 10 s (108 atoms, 2 k-points) to 85 s (180 atoms, 6 k-points) on 16 vCPUs (AMD EPYC), summing to 20 min.", "r²SCAN DFPT permittivity and Born charges with their ground state (36 atoms, 25 k-points, further k-points of its own for the field's response): 28 s on 16 vCPUs (AMD EPYC).", "phono3py and FourPhonon, phonon Boltzmann transport with three-phonon scattering and randomly sampled four-phonon processes, after a fit of force constants to given forces (36 atoms, 225 three-phonon q-points): 8.0 min on 16 vCPUs (AMD EPYC).", "Together these used 7.6 vCPU-hours."]}}